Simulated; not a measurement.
{"formula": "Cs2Ag2CaCl6", "space_group": "C2/m", "property": "band gap", "method": {"name": "HSE06, without phonons or spin–orbit coupling, but for the values that name the coupling", "program": "dft"}, "notes": ["Coordinates of k are in the reciprocal axes of the conventional cell."], "values": {"band_gap_eV": 4.42, "gap_type": "indirect", "valence_top_at": "zone-boundary point k = (0, 0, 0.5)", "conduction_bottom_at": "Γ", "least_direct_gap_eV": 4.52, "least_direct_gap_at": "Γ", "band_gap_with_spin_orbit_eV": 4.4}, "structure": {"cell": {"a": 14.073, "b": 7.395, "c": 7.383, "beta": 119.62}, "sites": [["Cs", "4i", 0.2416, 0, 0.7012], ["Ag", "4i", 0.4177, 0, 0.2906], ["Ca", "2a", 0, 0, 0], ["Cl", "4i", 0.2208, 0, 0.1577], ["Cl", "8j", 0.0417, 0.2505, 0.2965]], "relaxed_in": "r²SCAN+rVV10", "starting_structure": "a calculated one from the Alexandria database"}, "ground_state": {"method": "r²SCAN+rVV10", "program": "dft", "energy_above_hull_meV_per_atom": 56, "band_gap_eV": 3.47, "magnetic_order": "none"}, "notes_on_the_results": {"notes": ["The gap with spin–orbit coupling is HSE06's, less the 0.02 eV that the coupling takes from the gap in r²SCAN on this structure."], "on_the_method": {"known_error": "In our tests on ten ionic halides to which it gave 4 to 6 eV, HSE06 was 1.1 to 2.6 eV narrower than the measured band gap."}}, "run_times": {"this_property": ["HSE06 single point with band energies (11 atoms, 16 k-points, bands at 3 k-points): 24 s on 16 vCPUs (Intel Xeon).", "r²SCAN single point, 2 runs (11 atoms): 10 s (3×3×3 k-mesh) and 33 s (120 k-points) on 4 vCPUs (Intel Xeon).", "r²SCAN single point with band energies (11 atoms, 3×3×3 k-mesh, bands at 76 k-points): 10 s on 16 vCPUs (Intel Xeon).", "r²SCAN single point with band energies, 2 runs (11 atoms, 3×3×3 k-mesh): 11 s (bands at 11 k-points) and 19 s (bands at 21 k-points) on 4 vCPUs (Intel Xeon).", "r²SCAN+SOC single point with band energies (11 atoms, 3×3×3 k-mesh, with a search for the band edges over many further k-points): 7 s on 16 vCPUs (AMD EPYC).", "Together these used 16 vCPU-minutes.", "Of these, the runs added for a study of the band edges with spin–orbit coupling (methods run: r²SCAN, r²SCAN+SOC) used 9.4 vCPU-minutes.", "A calculation may also rest on runs that weren't added for it."]}}